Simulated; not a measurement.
{"formula": "LaNiCuSn2", "space_group": "P4/nmm", "property": "electric field gradients and quadrupole couplings", "method": {"name": "r²SCAN", "program": "our DFT code", "known_error": "In our tests on 74 crystals, 83 quadrupole couplings of various elements lay typically 10% from the measured ones, and within 25% four times in five, though small ones can be far off."}, "notes": ["The gradients are for atoms at rest. Vzz is the tensor's principal value of largest size. A coupling is the size of eQVzz/h, for the isotope's tabulated quadrupole moment Q (Stone, IAEA, INDC(NDS)-0833, 2021). A site's number counts its element's sites in the structure's order.", "Spin–orbit coupling is left out, which can move the gradients at and beside Sn. In our tests it moved some heavy elements' by next to nothing, and Bi's in Bi₂Se₃ by over half.", "The gradient at Ni is less sure than the known error says. In our repeats of gradients over 0.3 × 10²¹ V/m² that passed our other checks, our DFT code's and VASP's sizes differed by over a quarter at 17 of 48 sites of Ni and 12 of 44 of Ir, against 4% of all others."], "caution": "Some of these results are doubtful; see the notes after them.", "values": {"sites": {"La": {"Vzz_1e21_V_per_m2": 2.9, "asymmetry": 0.0, "isotope": "139La", "quadrupole_coupling_size_MHz": 14.4, "highest_NQR_line_MHz": 3.1}, "Ni": {"Vzz_1e21_V_per_m2": -0.48, "asymmetry": 0.0, "isotope": "61Ni", "quadrupole_coupling_size_MHz": 1.88, "highest_NQR_line_MHz": 0.941}, "Cu": {"Vzz_1e21_V_per_m2": -0.14, "asymmetry": 0.0, "Vzz_axis": "along c (towards a neighbouring Sn)", "isotope": "63Cu", "quadrupole_coupling_size_MHz": 0.747, "highest_NQR_line_MHz": 0.374}, "Sn1": {"Vzz_1e21_V_per_m2": -17.4, "asymmetry": 0.0}, "Sn2": {"Vzz_1e21_V_per_m2": 3.58, "asymmetry": 0.0}}}, "structure": {"origin_choice": 2, "cell": {"a": 4.48, "c": 10.449}, "sites": [["La", "2c", 0.25, 0.25, 0.2335], ["Ni", "2a", 0.75, 0.25, 0], ["Cu", "2c", 0.25, 0.25, 0.6375], ["Sn", "2b", 0.75, 0.25, 0.5], ["Sn", "2c", 0.25, 0.25, 0.8838]], "relaxed_in": "r²SCAN", "starting_structure": "a calculated one from the Open Quantum Materials Database"}, "ground_state": {"method": "r²SCAN", "program": "our DFT code", "energy_above_hull_meV_per_atom": 44, "magnetic_order": "none"}, "notes_on_the_results": {"notes": ["At Cu, a coarser mesh of k-points changes the gradient by 22%.", "By Löwdin's projections, Cu's d orbitals hold 9.73 electrons, and dxy + dx²−y² − (dxz + dyz)/2 − dz² is 0.00, with z along the axis of Vzz. These counts move charge from anions to cations, so they compare only between sites with like neighbours, and to about 0.03 electron. A positive imbalance makes Vzz more positive, but uneven p orbitals, which aren't counted, often outweigh it.", "At La, Ni, Sn1 and Sn2, a coarser mesh of k-points may change the gradient by up to a quarter, or by 0.04 × 10²¹ V/m² where it is small.", "The remaining notes are on the crystal's structure and ground state.", "The crystal lies 44 meV per atom above another structure of this formula, one from OQMD in space group P4/nmm too but with its atoms arranged differently."]}, "run_times": {"this_property": ["Our DFT code, r²SCAN single point with electric field gradients (10 atoms, 1,960 k-points): 16 s on 16 vCPUs (AMD EPYC).", "Our DFT code, r²SCAN single point with electric field gradients (10 atoms, 864 k-points): 68 s on 4 vCPUs (Intel Xeon).", "Our DFT code, r²SCAN single point (10 atoms, 432 k-points): 82 s on 4 vCPUs (Intel Xeon).", "Together these used 14 vCPU-minutes."]}}